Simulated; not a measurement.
{"material": "amorphous SiO₂/largely crystalline HfO₂ with an oxide layer of 75% Mo and 25% Dy", "family": "dipole layers between amorphous silica and largely crystalline hafnia", "design": {"dopant": "Mo", "codopant": "Dy", "share": 25}, "added_cations_1e14_per_cm2": {"Dy": 1.81, "Mo": 5.44}, "method": "Learned potentials made this structure. NEP89 quenched the two films, and PET-MAD relaxed them, and then, with every mass set to 25 u, melted the middle of the stack at 5000 K, held it at 3200 K for 4.5 ps, cooled it to 1400 K in 9 ps and then to 100 K, and relaxed it. r²SCAN in our DFT code at 500 eV (PAW, Γ point, dipole correction) then relaxed it for up to 12 steps, towards 0.12 eV/Å. Atoms tagged 0 stayed where the potentials put them, and those tagged 2 moved as one body. The undoped stacks' and crystalline oxides' values were calculated beforehand in our DFT code, with the same PAW files. A threshold shift is the vacuum step of a blank, which is the same stack with a layer of HfO₂, less this stack's. The learned potential is poor for open 4f shells, so it melted Y in place of Dy, and only the DFT relaxation tells the two apart. There Dy is trivalent, with its 4f electrons held in the core, so their levels are left out of the gap.", "check_against_measurements": "This method missed its check: for six elements, differences between mean shifts were 0.32 V off, where 0.25 was allowed and predicting no change gives 0.44. That supports a large change's direction, and not its size. The other quantities are unchecked. Measured with Dy alone, in other stacks: about −0.25 V from a 1 nm cap, of which an unknown share reached the interface (Van Elshocht et al., Journal of Vacuum Science and Technology B 27, 209, 2009). No measured shift was compared for Mo.", "limits": "There is no silicon channel, gate metal or fixed charge, and the layer was put at the interface by hand. The potentials have no explicit long-range electrostatics. PET-MAD's energies favour large dipoles more than r²SCAN's do, so it probably exaggerates differences between layers. The slab's free faces can set its gap. The melt's height is fixed by an assumed volume for each oxide, which the added thickness mostly repeats.", "note": "This is one small glass. Its step scatters from glass to glass by 0.6 to 1.2 V, depending on the layer, so only the mean of many is a prediction. A state's shares are as our DFT code divides it among the atoms, and another division would give other shares.", "caution": "Some of these results are doubtful; see the notes after them.", "zero_of_the_shifts": "The blank only adds HfO₂ to HfO₂, which should shift nothing, yet its vacuum step lies 0.26 ± 0.05 V from that of the stack with no layer, for an unknown cause. So the zero of these shifts is unsure by about that much, and those from the blank were mostly more negative than the measured ones. This layer's mean shift is negative from the blank and positive from the stack with no layer, so the calculation doesn't show which way it moves a threshold.", "threshold_shift_of_all_cells_V": {"mean": -0.153, "standard_error": 0.077, "cells": 123, "mean_from_the_stack_with_no_layer": 0.105}, "r2SCAN": {"vacuum_step_hafnia_less_silica_eV": -1.177, "slab_gap_eV": 2.709, "highest_filled_state_shares": {"O": 0.95, "Si": 0.0, "Hf": 0.04, "Dy": 0.0, "Mo": 0.0}, "lowest_empty_state_shares": {"O": 0.4, "Si": 0.0, "Hf": 0.04, "Dy": 0.01, "Mo": 0.55}, "threshold_shift_V": -0.285, "largest_force_left_eV_per_angstrom": 0.878, "dopants": {"Dy": {"effective_coordination_number": 5.62, "oxygen_bond_angstrom": 2.264, "share_of_its_oxygens_on_Si": 0.08, "share_of_its_oxygens_on_Hf": 0.33}, "Mo": {"effective_coordination_number": 3.99, "oxygen_bond_angstrom": 1.781, "share_of_its_oxygens_on_Si": 0.2, "share_of_its_oxygens_on_Hf": 0.32}}, "Si_O_Si_bridges": 45, "oxygens_on_one_Si": 6, "O_O_bonds": 0}, "structure_from_the_learned_potentials": {"cell_angstrom": [10.5, 10.5, 31.0], "elements": "O Si O O O O O O O O O O O Si Si Si O O Si Si O O O O Si Si O Si Si O Si O Si O O O O Si O Si Si O O O Si O O O O O Si O O O O O O O Si O Si O Si O O Si Si Si Si O O O Hf O O Hf Hf O O O O O O O O O O O O Hf O O O Hf O Hf O O O O O O Hf O Hf O O Hf Hf Hf O O Hf O O O Hf Hf O O O O Hf O Hf Hf O Hf O Hf O Hf O O Hf Hf O O O Hf O O O Hf Dy Mo O O O Mo O O Mo O O O O Dy Mo O O O O O O O O Mo O Mo O O O", "tags": "01100111000100001100110111110001100100111000001010010110000111100011001111121122222111212221111211212221112211212222112211212122112221122211121211111111111111111111111111111", "positions_angstrom": [[9.02, 7.674, 6.352], [8.09, 9.965, 11.567], [2.709, 7.726, 11.241], [6.569, 7.898, 8.962], [5.704, 0.952, 8.004], [3.225, 9.189, 13.439], [7.161, 6.442, 12.814], [3.09, 1.552, 9.933], [7.184, 9.766, 6.414], [5.627, 4.313, 5.786], [6.888, 3.154, 7.671], [1.263, 3.537, 11.923], [9.786, 10.264, 6.312], [10.114, 6.482, 6.69], [3.222, 9.884, 6.632], [6.782, 3.162, 6.043], [9.652, 10.401, 11.529], [0.769, 8.733, 12.672], [4.653, 4.762, 7.052], [9.652, 3.538, 6.327], [5.654, 6.212, 10.689], [0.323, 8.12, 10.186], [3.261, 10.345, 8.184], [5.537, 2.48, 10.088], [5.665, 6.824, 12.194], [1.65, 7.163, 10.125], [1.622, 10.216, 10.598], [0.39, 9.385, 11.226], [9.175, 4.836, 8.949], [6.327, 1.685, 5.552], [5.993, 0.391, 6.48], [7.248, 10.392, 10.205], [5.571, 9.948, 12.842], [0.166, 2.249, 6.185], [3.303, 5.57, 6.627], [10.024, 5.457, 12.624], [5.41, 5.811, 8.018], [2.508, 6.942, 7.044], [4.846, 0.461, 11.78], [3.428, 5.806, 14.248], [7.632, 8.927, 9.562], [2.224, 7.022, 8.637], [3.272, 8.268, 6.552], [9.987, 6.098, 8.282], [8.67, 9.215, 6.843], [1.891, 0.118, 6.011], [8.189, 8.379, 11.025], [4.352, 3.371, 7.888], [5.201, 10.105, 14.405], [10.084, 5.055, 5.88], [0.534, 0.724, 6.715], [9.7, 4.251, 10.352], [1.067, 7.062, 6.333], [3.84, 2.838, 12.068], [4.625, 6.081, 13.153], [8.748, 9.251, 8.464], [8.274, 3.358, 5.471], [9.363, 3.619, 7.91], [5.638, 2.512, 8.477], [2.859, 4.301, 13.985], [4.334, 1.766, 10.962], [5.521, 8.427, 12.224], [0.324, 4.707, 11.403], [4.597, 10.316, 5.912], [0.81, 0.624, 8.344], [6.348, 6.304, 9.218], [2.516, 3.193, 12.889], [2.272, 8.084, 12.797], [2.168, 0.381, 9.234], [7.698, 5.417, 9.213], [7.211, 10.287, 12.851], [1.298, 5.691, 10.624], [4.051, 9.504, 18.775], [5.145, 3.424, 17.149], [7.641, 0.811, 21.541], [1.98, 0.769, 25.096], [1.874, 9.94, 21.375], [0.727, 5.936, 20.662], [3.729, 7.168, 25.528], [3.729, 9.975, 25.469], [7.228, 9.977, 25.476], [7.231, 1.918, 25.527], [3.73, 4.725, 25.474], [6.898, 6.057, 21.468], [8.937, 6.462, 19.671], [3.61, 4.397, 19.679], [8.97, 4.772, 23.52], [3.603, 3.516, 21.936], [8.979, 7.493, 23.713], [8.979, 0.771, 25.099], [5.478, 10.02, 23.515], [5.502, 9.786, 20.221], [2.153, 6.303, 18.428], [5.583, 0.678, 21.568], [0.216, 8.651, 21.872], [1.98, 6.02, 25.101], [2.19, 6.75, 13.702], [9.059, 3.906, 19.84], [8.969, 10.021, 23.515], [9.701, 2.746, 13.765], [7.228, 4.728, 25.482], [5.479, 4.772, 23.52], [5.481, 0.77, 25.1], [10.46, 0.621, 21.305], [5.583, 4.414, 21.142], [3.703, 8.71, 21.916], [3.73, 1.916, 25.526], [0.23, 3.356, 24.001], [3.356, 2.31, 19.806], [2.543, 5.118, 21.331], [1.977, 4.767, 23.518], [10.423, 3.563, 21.935], [3.732, 8.606, 23.998], [1.98, 2.241, 23.709], [5.48, 7.493, 23.715], [1.977, 10.016, 23.513], [5.436, 7.734, 21.158], [8.837, 5.249, 21.363], [0.228, 9.975, 25.466], [0.231, 7.168, 25.526], [5.418, 2.363, 20.558], [9.085, 1.551, 19.159], [0.23, 8.605, 23.997], [4.365, 9.046, 16.844], [7.23, 3.361, 24.004], [8.972, 9.619, 21.437], [7.231, 7.169, 25.529], [3.73, 3.357, 24.0], [3.33, 0.886, 21.294], [9.116, 2.217, 21.122], [0.232, 1.916, 25.526], [8.978, 6.022, 25.104], [5.482, 2.243, 23.715], [7.213, 8.648, 21.92], [7.876, 5.33, 18.289], [5.481, 6.021, 25.105], [8.98, 2.245, 23.713], [0.229, 4.726, 25.472], [3.912, 0.979, 18.524], [10.264, 2.906, 18.248], [6.277, 4.774, 19.3], [1.98, 7.49, 23.711], [8.292, 4.849, 14.843], [7.229, 8.61, 24.001], [4.648, 5.785, 17.762], [8.473, 10.338, 17.979], [8.093, 3.461, 17.289], [10.236, 5.031, 17.828], [1.974, 8.811, 15.649], [0.467, 6.401, 18.799], [8.138, 9.147, 16.766], [1.897, 1.91, 13.705], [6.588, 2.521, 16.796], [4.833, 7.541, 19.27], [3.037, 0.769, 15.742], [10.095, 0.168, 17.351], [7.479, 3.566, 21.853], [10.356, 8.884, 15.891], [0.312, 1.86, 14.654], [2.256, 9.32, 19.559], [3.844, 6.012, 15.755], [9.275, 7.391, 14.643], [1.396, 2.673, 19.265], [10.236, 0.206, 14.647], [0.358, 2.577, 16.317], [0.01, 7.859, 17.948], [6.909, 0.905, 17.703], [8.671, 6.034, 13.73], [6.703, 6.235, 17.145], [3.528, 9.709, 15.349], [6.664, 2.235, 15.145], [4.205, 6.096, 21.554], [8.515, 9.371, 19.474]]}, "structure_after_r2SCAN": {"cell_angstrom": [10.5, 10.5, 31.0], "elements": "O Si O O O O O O O O O O O Si Si Si O O Si Si O O O O Si Si O Si Si O Si O Si O O O O Si O Si Si O O O Si O O O O O Si O O O O O O O Si O Si O Si O O Si Si Si Si O O O Hf O O Hf Hf O O O O O O O O O O O O Hf O O O Hf O Hf O O O O O O Hf O Hf O O Hf Hf Hf O O Hf O O O Hf Hf O O O O Hf O Hf Hf O Hf O Hf O Hf O O Hf Hf O O O Hf O O O Hf Dy Mo O O O Mo O O Mo O O O O Dy Mo O O O O O O O O Mo O Mo O O O", "tags": "01100111000100001100110111110001100100111000001010010110000111100011001111121122222111212221111211212221112211212222112211212122112221122211121211111111111111111111111111111", "positions_angstrom": [[9.02, 7.674, 6.352], [8.109, 9.93, 11.559], [2.79, 7.698, 11.252], [6.569, 7.898, 8.962], [5.704, 0.952, 8.004], [3.54, 9.27, 13.299], [7.209, 6.228, 12.82], [3.08, 1.546, 9.945], [7.184, 9.766, 6.414], [5.627, 4.313, 5.786], [6.888, 3.154, 7.671], [1.26, 3.413, 11.819], [9.786, 10.264, 6.312], [10.114, 6.482, 6.69], [3.222, 9.884, 6.632], [6.782, 3.162, 6.043], [9.682, 10.335, 11.557], [0.965, 8.877, 12.743], [4.653, 4.762, 7.052], [9.652, 3.538, 6.327], [5.668, 6.147, 10.689], [0.357, 8.013, 10.337], [3.261, 10.345, 8.184], [5.514, 2.487, 10.093], [5.726, 6.689, 12.219], [1.717, 7.115, 10.16], [1.641, 10.156, 10.557], [0.445, 9.356, 11.276], [9.175, 4.836, 8.949], [6.327, 1.685, 5.552], [5.993, 0.391, 6.48], [7.294, 10.386, 10.193], [5.538, 9.842, 12.792], [0.166, 2.249, 6.185], [3.303, 5.57, 6.627], [10.16, 5.457, 12.59], [5.41, 5.811, 8.018], [2.508, 6.942, 7.044], [4.895, 0.356, 11.667], [3.415, 5.77, 14.226], [7.642, 8.916, 9.563], [2.224, 7.022, 8.637], [3.272, 8.268, 6.552], [9.987, 6.098, 8.282], [8.67, 9.215, 6.843], [1.891, 0.118, 6.011], [8.204, 8.344, 11.007], [4.352, 3.371, 7.888], [5.378, 10.134, 14.393], [10.084, 5.055, 5.88], [0.534, 0.724, 6.715], [9.714, 4.261, 10.347], [1.067, 7.062, 6.333], [3.814, 2.665, 12.17], [4.662, 5.961, 13.169], [8.748, 9.251, 8.464], [8.274, 3.358, 5.471], [9.363, 3.619, 7.91], [5.638, 2.512, 8.477], [2.702, 4.35, 13.847], [4.346, 1.71, 10.964], [5.622, 8.289, 12.253], [0.393, 4.664, 11.355], [4.597, 10.316, 5.912], [0.81, 0.624, 8.344], [6.348, 6.304, 9.218], [2.45, 3.111, 12.879], [2.452, 8.193, 12.794], [2.168, 0.381, 9.234], [7.698, 5.417, 9.213], [7.193, 10.222, 12.808], [1.435, 5.606, 10.605], [3.929, 9.463, 18.715], [5.097, 3.386, 17.02], [7.504, 0.802, 21.41], [1.841, 0.758, 24.959], [1.768, 9.923, 21.255], [0.356, 5.867, 20.787], [3.59, 7.157, 25.391], [3.59, 9.964, 25.332], [7.088, 9.966, 25.34], [7.091, 1.907, 25.39], [3.59, 4.715, 25.337], [6.787, 6.07, 21.297], [8.864, 6.524, 19.5], [3.662, 4.339, 19.496], [8.83, 4.761, 23.383], [3.43, 3.551, 21.756], [8.839, 7.483, 23.576], [8.839, 0.761, 24.962], [5.338, 10.009, 23.378], [5.388, 9.754, 20.134], [2.034, 6.29, 19.048], [5.459, 0.656, 21.468], [0.09, 8.66, 21.727], [1.84, 6.009, 24.964], [2.326, 6.925, 13.789], [8.976, 3.929, 19.686], [8.829, 10.01, 23.378], [9.503, 2.824, 13.545], [7.088, 4.717, 25.345], [5.339, 4.761, 23.383], [5.341, 0.76, 24.963], [10.299, 0.627, 21.154], [5.466, 4.411, 20.992], [3.548, 8.702, 21.776], [3.59, 1.905, 25.39], [0.091, 3.346, 23.864], [3.291, 2.3, 19.694], [2.402, 5.137, 21.071], [1.838, 4.757, 23.381], [10.239, 3.513, 21.808], [3.592, 8.595, 23.861], [1.841, 2.23, 23.572], [5.34, 7.482, 23.578], [1.837, 10.006, 23.376], [5.345, 7.703, 21.046], [8.81, 5.233, 21.261], [0.088, 9.965, 25.329], [0.091, 7.157, 25.39], [5.316, 2.346, 20.469], [8.989, 1.572, 18.97], [0.091, 8.594, 23.86], [4.249, 9.11, 16.751], [7.09, 3.35, 23.867], [8.845, 9.623, 21.299], [7.092, 7.159, 25.392], [3.591, 3.346, 23.863], [3.204, 0.884, 21.187], [8.951, 2.205, 20.963], [0.092, 1.906, 25.389], [8.839, 6.011, 24.967], [5.342, 2.233, 23.578], [7.096, 8.649, 21.795], [7.805, 5.318, 18.122], [5.341, 6.01, 24.968], [8.84, 2.234, 23.576], [0.089, 4.715, 25.335], [3.853, 0.934, 18.448], [10.172, 2.929, 18.136], [6.247, 4.747, 19.158], [1.84, 7.48, 23.574], [8.663, 5.076, 14.98], [7.09, 8.6, 23.864], [4.623, 5.727, 17.73], [8.466, 10.327, 17.803], [8.022, 3.475, 17.136], [10.24, 5.055, 17.74], [1.943, 9.525, 15.342], [0.258, 6.424, 18.829], [8.234, 9.1, 16.596], [1.735, 1.887, 13.728], [6.54, 2.546, 16.575], [4.748, 7.52, 19.146], [3.619, 1.134, 15.624], [10.145, 0.131, 17.297], [7.36, 3.564, 21.719], [10.435, 8.994, 15.747], [0.04, 1.895, 14.479], [2.112, 9.307, 19.433], [3.741, 5.876, 15.761], [9.416, 7.579, 14.342], [1.334, 2.721, 19.1], [9.843, 0.291, 14.551], [0.083, 2.605, 16.135], [0.12, 7.791, 17.748], [6.941, 0.878, 17.358], [8.82, 6.102, 13.678], [6.62, 6.239, 17.014], [3.707, 9.997, 15.273], [6.621, 2.43, 14.908], [4.07, 6.086, 21.4], [8.41, 9.394, 19.314]]}, "notes_on_the_results": {"known_limit": "Where our DFT code holds a lanthanide's 4f shell in the core, it uses pslibrary's PAW files with an added f projector. That projector was set by agreement with VASP, so a repeat in VASP isn't wholly independent. "}, "run_times": ["melt and quench of 2 cells with the learned potential PET-MAD, 64 runs (173 atoms): 3,286 to 8,444 s each on 4 vCPUs (AMD EPYC, Intel Xeon).", "r²SCAN relaxation in our DFT code, 126 runs (173 atoms): 131 to 970 s each on 16 vCPUs (AMD EPYC, Intel Xeon).", "HSE06 single point in our DFT code, 4 runs (173 atoms): 811 to 1,374 s each on 16 vCPUs (AMD EPYC, Intel Xeon)."]}